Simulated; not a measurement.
{"formula": "PbPdBr6", "space_group": "C2/c", "property": "band gap under pressure", "method": {"name": "r²SCAN+rVV10, from cells of slightly less and more volume with the shape and atoms relaxed, at 0 K", "program": "dft", "known_error": "In our tests of r²SCAN on nine mostly stiff crystals without moments, the gap's dE/d ln V was on average 1.0 eV from the measured one and its dE/dP 7 meV per GPa, though a soft crystal's error per GPa can be many times that."}, "notes": ["The slopes leave out spin–orbit coupling, which can change them.", "The remaining notes are on the crystal's structure and ground state.", "In our tests on compounds of Rh, Ir, Pd, Pt or Au with oxygen or a halogen, the gap in r²SCAN+rVV10 was typically 30 to 50% narrower than HSE06's, which may itself be too wide."], "caution": "Some of these results are doubtful; see the notes after them.", "structure": {"cell": {"a": 9.701, "b": 9.085, "c": 10.612, "beta": 87.88}, "sites": [["Pb", "4e", 0, 0.0688, 0.25], ["Pd", "4c", 0.25, 0.25, 0], ["Br", "8f", 0.009, 0.3162, 0.0646], ["Br", "8f", 0.1985, 0.2805, 0.774], ["Br", "8f", 0.1867, 0.0142, 0.4973]], "relaxed_in": "r²SCAN+rVV10", "starting_structure": "a calculated one from the Alexandria database"}, "values": {"gap_slope_with_pressure_meV_per_GPa": null, "gap_slope_with_log_volume_eV": null, "least_direct_gap_slope_with_log_volume_eV": null, "hydrostatic_bulk_modulus_GPa": 15.7}, "ground_state": {"method": "r²SCAN+rVV10", "program": "dft", "energy_above_hull_meV_per_atom": 8, "band_gap_eV": 1.12, "band_gap_with_spin_orbit_eV": 1.03, "magnetic_order": "none"}, "notes_on_the_results": {"notes": ["With 2% less and more volume (steps of 0.02 in ln V), and the shape and atoms relaxed, the pressure changes by +0.33 and −0.30 GPa, which is a bulk modulus of 15.7 GPa. Each 1% of volume changes a by 0.11%, b by 0.99% and c by −0.11%, and the angles too.", "The r²SCAN+rVV10 gap changes by −41 meV when squeezed and by +6 meV when stretched. Those make no single slope. The squeezed side alone gives a dE/d ln V of 2.05 eV and the stretched side 0.29, and neither counts as a result.", "The least direct gap changes by −38 meV when squeezed and by −8 meV when stretched. Those make no single slope. The squeezed side alone gives a dE/d ln V of 1.91 eV and the stretched side −0.40, and neither counts as a result.", "A small strain leads to a lower energy, so the structure may be unstable, and these results are for it with its symmetry kept.", "The remaining notes are on the crystal's structure and ground state.", "The crystal's relaxation moved far from the starting structure.", "The crystal lies 8 meV per atom above another structure of this formula, one from our own calculations in space group P4_2/m."]}, "run_times": {"this_property": ["r²SCAN+rVV10 relaxation in a fixed cell, 9 runs (16 atoms, 96 k-points): from 10 s (3 steps) to 93 s (5 steps) on 16 vCPUs, summing to 4.7 min.", "r²SCAN+rVV10 single point with band energies, 3 runs (16 atoms, 24 k-points, bands at 47 k-points): 5 to 12 s each on 16 vCPUs, summing to 27 s.", "Together these used 83 vCPU-minutes."]}}